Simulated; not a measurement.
{"formula": "CaIrZnIn", "space_group": "C2/m", "property": "Bader charges", "method": {"name": "r²SCAN, with Bader's analysis of the density", "program": "our DFT code", "known_error": "In our tests on over 100 crystals, our DFT code's and VASP's mean charges of an element differed by 0.01 e in the median, and by about 0.3 e at most, in perchlorates, where our DFT code's match a calculation with all the electrons."}, "notes": ["A Bader charge is not an oxidation state: in a salt it's usually smaller, and in an alloy it also counts how the atoms share the space.", "Our own script averages the atoms' charges, and gives any maximum of the density on a bond between two like atoms of a non-metal or metalloid to those atoms.", "Electrons between the atoms, as in an electride, count as an atom's unless the density has a maximum there.", "The values leave out spin–orbit coupling."], "structure": {"cell": {"a": 10.542, "b": 4.178, "c": 7.592, "beta": 90.6}, "sites": [["Ca", "4i", 0.0635, 0, 0.2715], ["Ir", "4i", 0.2183, 0, 0.7383], ["Zn", "4i", 0.3315, 0, 0.4434], ["In", "4i", 0.3562, 0, 0.053]], "relaxed_in": "r²SCAN", "starting_structure": "a calculated one from the Open Quantum Materials Database"}, "values": {"mean_charges_e": {"Ca": 1.39, "Ir": -1.56, "Zn": 0.02, "In": 0.15}, "mean_basin_volumes_Å3": {"Ca": 14.3, "Ir": 27.4, "Zn": 18.3, "In": 23.6}}, "ground_state": {"method": "r²SCAN", "program": "our DFT code", "energy_above_hull_meV_per_atom": 49, "magnetic_order": "none"}, "run_times": {"this_property": ["Our DFT code, r²SCAN single point with Bader charges (8 atoms, 540 k-points): 17 s on 16 vCPUs (AMD EPYC)."]}}